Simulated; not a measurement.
{"formula": "Ba3Sn2O7", "space_group": "I4/mmm", "property": "surface energy and band edges", "of": {"face": "(1 1 2)", "termination": "Ba (out of BaO), with O (out of BaO) at 0.70 Å and 2 O at 0.91 Å beneath it as cut"}, "method": {"name": "r²SCAN on a slab, with HSE06 for the band edges that are marked so", "program": "dft", "known_error": "In our tests on ten faces, ionisation energies were on average 0.4 eV off in HSE06 and 0.8 in r²SCAN, and up to 1.1 and 1.7 too low (MgO), and seven faces' affinities 0.3 and 0.4 eV off on average, and up to 0.9 and 1.2; the surface energy is untested."}, "notes": ["The band edges are the crystal's own, and leave out the face's states in the gap.", "The cut isn't flat, but goes round some atoms.", "The cut breaks 27.5 Ba–O (2.84 to 2.94 Å) and 6.1 Sn–O (2.07 Å) bonds per nm², for the two new faces together.", "The slab is bare and stoichiometric. A learned potential (PET-OMat) chose its cut and starting positions, from which r²SCAN relaxed it, with its middle held. A reconstruction may have been missed.", "The values leave out spin–orbit coupling.", "The remaining notes are on the crystal's structure and ground state.", "The gap in r²SCAN is typically 20 to 30% too narrow, by our tests."], "structure": {"cell": {"a": 4.148, "c": 21.564}, "sites": [["Ba", "2a", 0, 0, 0], ["Ba", "4e", 0, 0, 0.1853], ["Sn", "4e", 0, 0, 0.4038], ["O", "2b", 0, 0, 0.5], ["O", "4e", 0, 0, 0.3084], ["O", "8g", 0, 0.5, 0.0952]], "relaxed_in": "r²SCAN", "starting_structure": "a calculated one from the Open Quantum Materials Database", "slab": {"atoms": 72, "thickness_A": 17.0, "surface_cell": {"a": 5.87, "b": 11.17, "gamma": 90.0}}}, "values": {"surface_energy_J_per_m2": 1.38, "ionisation_energy_eV": 4.38, "electron_affinity_eV": 1.76, "ionisation_energy_hse06_eV": 5.07, "electron_affinity_hse06_eV": 1.53, "gap_at_face_eV": 2.29, "filled_surface_states_above_valence_top_eV": 0.33, "tensile_surface_stress_averaged_over_directions_N_per_m": 0.8, "outer_atoms_move_out_from_slab_middle_A": {"Ba": -0.23}}, "ground_state": {"method": "r²SCAN", "program": "dft", "energy_above_hull_meV_per_atom": 0, "magnetic_order": "none"}, "notes_on_the_results": {"notes": ["Another cut of this face gives 1.53 J/m²."]}, "run_times": {"this_property": ["The learned potential PET-OMat, first guess at the structure, which DFT may not use (12 atoms): 10 s on 4 vCPUs (Intel Xeon).", "The learned potential PET-OMat, screening and relaxations of candidate slabs, 3 runs (at most 128 atoms): from 52 s (1 face) to 7.2 min (13 faces) on 16 vCPUs (AMD EPYC), summing to 10 min.", "r²SCAN relaxation in a fixed cell, 2 runs (16 k-points, cell with vacuum): 6 s (12 atoms, 3 steps) and 13 s (24 atoms, 2 steps) on 4 vCPUs.", "r²SCAN relaxation in a fixed cell, 7 runs (cell with vacuum): from 28 s (60 atoms, 4 k-points, 5 steps) to 5.5 min (144 atoms, 14 k-points, 7 steps) on 16 vCPUs (AMD EPYC), summing to 12 min.", "r²SCAN single point, 7 runs: from 6 s (12 atoms, 75 k-points) to 40 s (60 atoms, 3 k-points, cell with vacuum) on 4 vCPUs, summing to 1.8 min.", "r²SCAN single point, 9 runs: from 17 s (48 atoms, 6 k-points, cell with vacuum) to 4.0 min (144 atoms, 30 k-points, cell with vacuum) on 16 vCPUs (AMD EPYC), summing to 11 min.", "r²SCAN single point with band energies, 3 runs (cell with vacuum): from 12 s (24 atoms, 25 k-points, bands at 23 k-points) to 95 s (72 atoms, 8 k-points, bands at 18 k-points) on 16 vCPUs (AMD EPYC), summing to 2.8 min.", "r²SCAN single point with band energies, 2 runs (12 atoms, bands at 1 k-point): 5 s (49 k-points) and 6 s (64 k-points) on 4 vCPUs (AMD EPYC).", "HSE06 single point with band energies (12 atoms, 64 k-points, bands at 1 k-point): 21 s on 16 vCPUs (AMD EPYC).", "HSE06 single point, 3 runs (cell with vacuum): from 20 s (12 atoms, 9 k-points) to 29 min (48 atoms, 6 k-points) on 16 vCPUs (AMD EPYC), summing to 45 min.", "HSE06 single point, unfinished (96 atoms, 4 k-points, cell with vacuum): 5.0 h on 32 vCPUs (AMD EPYC).", "Together these used 182 vCPU-hours.", "These runs were for 4 cuts of its faces together."]}}